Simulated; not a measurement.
{"formula": "SrCrF4", "space_group": "I4/mcm", "property": "band gap and magnetic moments under pressure", "method": {"name": "r²SCAN+U (U = 1 eV on Cr), from cells of slightly less and more volume with the shape and atoms relaxed, at 0 K", "program": "dft", "known_error": "In our tests of r²SCAN on nine mostly stiff crystals without moments, the gap's dE/d ln V was on average 1.0 eV from the measured one and its dE/dP 7 meV per GPa, though a soft crystal's error per GPa can be many times that, and those tests say nothing of a magnet's slopes."}, "notes": ["The remaining notes are on the crystal's structure and ground state.", "In our tests on five chlorides and bromides, the gap in r²SCAN with a U was up to 1.5 eV too narrow. We have tested no fluoride, whose gap may be several eV too narrow.", "r²SCAN+U can choose the wrong magnetic order, or give one to a crystal that really has none."], "caution": "Some of these results are doubtful; see the notes after them.", "structure": {"cell": {"a": 5.688, "c": 10.876}, "sites": [["Sr", "4a", 0, 0, 0.25], ["Cr", "4d", 0, 0.5, 0], ["F", "16l", 0.176, 0.676, 0.126]], "relaxed_in": "r²SCAN+U (U = 1 eV on Cr)", "starting_structure": "a measured one from the Crystallography Open Database"}, "values": {"gap_slope_with_pressure_meV_per_GPa": 10.2, "gap_slope_with_log_volume_eV": -0.73, "least_direct_gap_slope_with_log_volume_eV": 0.22, "log_moment_slope_with_log_volume": 0.03, "hydrostatic_bulk_modulus_GPa": 71.2}, "ground_state": {"method": "r²SCAN+U", "program": "dft", "energy_above_hull_meV_per_atom": 0, "band_gap_eV": 3.21, "magnetic_order": "ferromagnetic", "kind_of_order_is_decided_in_this_method": false}, "notes_on_the_results": {"notes": ["With 2% less and more volume (steps of 0.02 in ln V), and the shape and atoms relaxed, in the same magnetic order, the pressure changes by +1.50 and −1.35 GPa, which is a bulk modulus of 71.2 GPa. Each 1% of volume changes a by 0.40% and c by 0.20%.", "The r²SCAN+U gap changes by +14 meV when squeezed and by −15 meV when stretched, so dE/d ln V is −0.73 eV and dE/dP is 10.2 meV per GPa.", "The least direct gap changes by −4 meV when squeezed and by +5 meV when stretched, so its dE/d ln V is 0.22 eV and its dE/dP is −3.1 meV per GPa.", "The integral of the spin density's size, which is 0.68 μB per atom, changes by −0.06% when squeezed and by +0.06% when stretched, so d ln m/d ln V is 0.03. The net moment doesn't change.", "A slope of under 1 eV in the volume is within the method's error, so even its sign is unsure.", "The remaining notes are on the crystal's structure and ground state.", "Learned potentials relaxed some other structures of this formula and put them higher, and DFT didn't calculate them, so one may still be lower.", "The lowest calculated mixture of competing phases rests on the fitted energy of Cr, with which that metal's compounds are usually off by 0.1 eV for each of its atoms, and seldom by over 0.3. Alloys and other metal-rich compounds of Cr are left out in r²SCAN+U, and one of them might lower the mixture.", "The magnetic order is undecided, since the lowest states are too close to rank with confidence.", "The gap depends on the order: in r²SCAN+U and on the same k-points, another state, with opposed spins and no net moment, has a gap that is 0.18 eV wider."]}, "run_times": {"this_property": ["r²SCAN+U relaxation in a fixed cell, 5 runs (12 atoms, 245 k-points, spin-polarised): from 10 s (1 step) to 18 s (3 steps) on 16 vCPUs (AMD EPYC), summing to 71 s.", "r²SCAN+U single point with band energies, 3 runs (12 atoms, 245 k-points, bands at 38 k-points, spin-polarised): 11 to 14 s each on 16 vCPUs (AMD EPYC), summing to 37 s.", "Together these used 29 vCPU-minutes."]}}